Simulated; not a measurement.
{"formula": "Bi3InS6", "space_group": "Cmc2_1", "property": "relaxed structure and formation energy", "method": {"name": "r²SCAN+rVV10", "program": "dft", "known_error": "On compounds with a large volume per atom in our tests, it missed measured formation enthalpies by 0.06 eV per atom and volumes by 1.7% on average. Its competing phases and elements may have used any of our builds. Put on one zero, their energies agreed within 0.13 meV per atom in nine of ten, but about one magnetic run in fifty ended in another state."}, "notes": ["A learned potential took the relaxation's first steps, and DFT finished it. No distortion of lower symmetry was looked for, except any that an order of spins or orbitals brings, so the crystal may be unstable against one.", "The values with spin–orbit coupling rest on a further run, with no atom moved. All the others leave it out. In our tests on four compounds of Pb, formation energies lay 0.12 eV per atom below measured enthalpies on average without the coupling, and 0.03 below with it.", "The hull is built from a list of measured and predicted phases of these elements, in the same method. Most of those were relaxed by a learned potential and then loosely by DFT, which in a few left the potential's cell as it was.", "Without spin–orbit coupling, which lowers free atoms of Tl, Pb, Bi and Po, the cohesive energy is too high.", "A label such as Bi1 counts that element's sites, in the structure's order.", "The formation energy is relative to rhombohedral Bi, fcc In and orthorhombic S₈.", "Our list of phases has no other structure of this formula, so none was compared.", "Without spin–orbit coupling, the gap in r²SCAN+rVV10 of a compound of Pb, Bi or Po can be far wider than the real one, as it is in PbTe and Bi₂Te₃.", "With spin–orbit coupling a gap in r²SCAN+rVV10 is usually too narrow, so it needn't be nearer the real one than the gap without."], "structure": {"cell": {"a": 11.064, "b": 13.673, "c": 6.662}, "sites": [["Bi", "4a", 0, 0.0997, 0], ["Bi", "8b", 0.1879, 0.3968, 0.0693], ["In", "4a", 0, 0.3024, 0.6058], ["S", "4a", 0, 0.2775, 0.2459], ["S", "4a", 0, 0.4632, 0.7747], ["S", "8b", 0.1617, 0.03, 0.2828], ["S", "8b", 0.1707, 0.2299, 0.7981]], "relaxed_in": "r²SCAN+rVV10", "before_relaxation": {"source": "a calculated one from the Alexandria database", "space_group": "Cmc2_1", "cell": {"a": 11.167, "b": 13.907, "c": 6.721}, "sites": [["Bi", "4a", 0, 0.0994, 0], ["Bi", "8b", 0.1875, 0.3948, 0.0605], ["In", "4a", 0, 0.3031, 0.6043], ["S", "4a", 0, 0.2799, 0.2429], ["S", "4a", 0, 0.4624, 0.7754], ["S", "8b", 0.1611, 0.0259, 0.2809], ["S", "8b", 0.17, 0.2301, 0.7958]]}}, "values": {"formation_energy_eV_per_atom": -0.477, "energy_above_hull_meV_per_atom": 61, "cohesive_energy_eV_per_atom": 3.35, "band_gap_eV": 1.73, "gap_is_direct": false, "least_direct_gap_eV": 1.85, "density_g_per_cm3": 6.16, "volume_Å3_per_atom": 25.2, "magnetic_order": "none", "formation_energy_with_spin_orbit_eV_per_atom": -0.374, "band_gap_with_spin_orbit_eV": 1.17, "least_direct_gap_with_spin_orbit_eV": 1.24, "dimensions_of_bonding": 3, "is_polar": true, "nearest_neighbours_Å": {"In–S": 2.42, "Bi–S": 2.72}, "neighbours": {"Bi1": "7 S at 2.77 to 2.93 Å", "Bi2": "7 S at 2.72 to 3.14 Å", "In": "4 S (1 at 2.42, 1 at 2.47 and 2 at 2.49 Å) [InS₄ tetrahedron, angles 97 to 125°]", "S1 and S4": "1 In at 2.42 to 2.49 Å and 3 Bi at 2.79 to 2.93 Å", "S2": "1 In at 2.47 Å and 4 Bi (2 at 3.00 and 2 at 3.14 Å)", "S3": "4 Bi at 2.72 to 2.90 Å"}, "shortest_distances_of_other_pairs_Å": {"Bi–In": 3.82}, "lowest_mixture_of_other_formulas": [{"formula": "Bi2S3", "space_group": "Pnma", "share_of_atoms": 0.5, "formation_energy_eV_per_atom": -0.454, "structure_is_from": "the Materials Project"}, {"formula": "BiInS3", "space_group": "Pnma", "share_of_atoms": 0.5, "formation_energy_eV_per_atom": -0.623, "structure_is_by_analogy": true}], "energy_above_that_mixture_meV_per_atom": 61}, "notes_on_the_results": {"notes": ["Through its 7 S, Bi1 shares edges with 8 Bi and 1 In, and corners with 2 Bi and 1 In. Through its 7 S, Bi2 shares a face with 1 Bi, edges with 5 Bi and 1 In, and corners with 5 Bi and 3 In. Through its 4 S, In shares edges with 3 Bi, and corners with 7 Bi.", "The relaxed crystal is itself among the listed phases, one from Alexandria.", "No moments survive from a start with parallel spins.", "The band gap is indirect, from a point near k = (0.44, 0.5, 0.4) to a point near k = (0, 0, 0.33). The least direct gap lies at a point near k = (0.33, 0, 0.2). Here k is in the reciprocal axes of the conventional cell."]}, "run_times": {"relaxation_and_ground_state": ["The learned potential PET-MAD, first guess at the structure, which DFT may not use (20 atoms): 14 s on 4 vCPUs (Intel Xeon).", "r²SCAN+rVV10 single point, 2 runs (20 atoms, 16 k-points): 12 s and 28 s (spin-polarised) on 4 vCPUs (AMD EPYC).", "r²SCAN+rVV10 single point (20 atoms, 90 k-points): 11 s on 16 vCPUs (AMD EPYC).", "r²SCAN+rVV10 relaxation (20 atoms, 16 k-points, 6 steps): 11 s on 16 vCPUs (AMD EPYC).", "r²SCAN+rVV10 single point with band energies, 2 runs (20 atoms, 16 k-points, bands at 50 k-points): 16 to 19 s each on 16 vCPUs (AMD EPYC).", "r²SCAN+rVV10+SOC single point with band energies, 2 runs (20 atoms, 16 k-points): 26 s (bands at 13 k-points) and 30 s (with a search for the band edges over many further k-points) on 16 vCPUs (AMD EPYC).", "Together these used 34 vCPU-minutes."]}}